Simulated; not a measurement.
{"formula": "BaTi(BO3)2", "space_group": "R-3", "property": "point defect", "of": {"defect": "La on Ba's site"}, "method": {"name": "r²SCAN supercell at one k-point, searched from several starting structures in PBEsol, relaxed in VASP, given its energies by single points in our DFT code, corrected for its size, and set against HSE06's band edges", "program": "VASP 6.6.1 for the supercells' structures, with our DFT code for their energies, our DFT code for the band edges and the permittivity, and pydefect 0.10.1 for the correction", "known_error": "Twenty donors' levels were 0.15 eV from measured ones on average, but the seven deeper than 0.1 eV were 0.4 off and the worst 1.4; formation energies were 0.5 eV off for Schottky and Frenkel pairs, nearly all in halides, and a like calculation of neutral oxygen vacancies was 0.8 eV off. All those tests but the oxygen vacancies' had VASP's energies for the supercells, and not our DFT code's. The cells weren't relaxed again in our DFT code, which would usually change the energies only slightly. A capture's relaxation and emission peak are more sensitive to that."}, "notes": ["Charges from +1 to −1 were calculated, in a supercell of 80 atoms whose images lie 10.1 Å apart. There, at one mean-value k-point, away from Γ, VASP relaxed eleven defect structures with PBEsol, and then, with r²SCAN, the best at each charge that the defect held. A relaxation stops, often at its first step in the second functional, once it is predicted to gain under 4 meV more in the first or 8 meV in the second, and that gain is counted. One that runs out of steps may have up to 50 meV left. The size correction (after Kumagai and Oba) uses a static permittivity of 15.0 to 17.6 by axis.", "Only the nearest neighbours are listed, so longer bonds may be left out. In such a compound of Ti, HSE06's gap may be too wide as well as too narrow, and the levels' depths err with it. The edges' error also passes into the formation energies of charged states, and of those with a shallow or localised carrier.", "The remaining notes are on the crystal's structure and ground state.", "The gap in r²SCAN is typically 20 to 30% too narrow, by our tests."], "caution": "Some of these results are doubtful; see the notes after them.", "structure": {"cell": {"a": 5.039, "c": 16.418}, "sites": [["Ba", "3a", 0, 0, 0], ["Ti", "3b", 0, 0, 0.5], ["B", "6c", 0, 0, 0.2339], ["O", "18f", 0.0239, 0.4671, 0.9035]], "relaxed_in": "r²SCAN", "starting_structure": "a measured one from the Crystallography Open Database"}, "values": {"host_band_gap_eV": 4.24, "stable_charges": [1, 0], "further_charges_may_be_stable": true, "transition_levels": [{"charges": "+1/0", "above_valence_band_eV": 3.36, "below_conduction_band_eV": 0.88, "kind": "electron localised at the defect"}], "formation_energy_with_fermi_level_at_valence_band_top_eV": {"+1": -2.82, "0": 0.54}, "formation_energy_with_fermi_level_in_mid_gap_eV": -0.7, "growth_for_these_energies": {"favours_the_defect": "most", "chemical_potentials_from_elements_at_0_K_eV": {"La": -4.14, "Ba": -3.29}, "in_equilibrium_with": ["solid BaB₄O₇ from the Materials Project", "solid TiB₂ from the Materials Project", "solid LaBO₃ from the Materials Project", "solid Ba₃Ti₂₀O₄₀ from the Materials Project"]}, "unpaired_electrons": {"+1": 0, "0": 1}, "capture_of_a_carrier": {"charge_before": 0, "captures": "hole", "zero_phonon_line_eV": 3.36, "relaxation_energy_eV": 0.94, "mean_phonon_energy_meV": 95, "huang_rhys_factor": null, "classical_barrier_to_nonradiative_capture_eV": 1.57, "emission_peak_if_radiative_eV": 2.42, "emission_width_at_300_K_eV": 0.72}}, "ground_state": {"method": "r²SCAN", "program": "our DFT code", "energy_above_hull_meV_per_atom": 0, "magnetic_order": "none"}, "notes_on_the_results": {"notes": ["The perfect crystal gains by a distortion that a defect or a carrier set off in another calculation, so it is probably unstable at 0 K, and these numbers are for the undistorted form.", "Aligned by the mean electrostatic potential, HSE06's valence-band top lies 0.79 eV below r²SCAN's, and its conduction-band bottom 0.56 eV above r²SCAN's, whose gap is 2.89 eV with the supercell's settings. Unless it is said below, a deep level stays put while those edges move, so its depth changes by that edge's shift.", "The formation energies and levels are from single points in our DFT code with r²SCAN, at the same k-point, on the structures that VASP relaxed: the perfect cell's and the defect's at a charge of +1, and also as the trapped electron distorts it. The elements' energies are our DFT code's too, as the chemical potentials are. The structures, the spins, the orbitals that decide which states count and the relaxation that follows a capture are VASP's. So are r²SCAN's own gap and band edges above, and the energy by which the perfect crystal traps a carrier, which therefore compares only roughly with the energies here.", "At the level (+1/0) the electron is localised on a single Ti (one with 6 O neighbours). Its energy is taken from the orbital that it fills, in the distorted cell with that orbital empty, since r²SCAN would spread it out, and moves with the conduction-band bottom from r²SCAN to HSE06. It isn't known whether the defect can turn negative, since no starting structure put a second electron into the first one's distortion.", "At a charge of +1, it has 11 O at 2.54 to 3.36 Å and 6 B at 3.13 to 3.42 Å, where Ba had 12 O at 2.79 to 3.17 Å and 6 B at 3.34 Å (of which 1 O is now 3.42 Å away). At a charge of 0 the defect has the localised electron. 88% of its orbital is on one Ti. The Ti's 6 bonds to O, of 1.93 to 2.05 Å, lengthen by between 0.02 and 0.11 Å.", "At a charge of 0 the defect can capture a hole from the valence-band top, which frees 3.36 eV. The atoms then move, by 2.9 amu^½ Å in mass-weighted distance, and give 0.94 eV to phonons, so the emission peaks at 2.42 eV. Of that relaxation, 0.32 eV is the correction for the cell's size, mostly for the ions' polarisation beyond it. The motion and its forces are only those within the cell. By the forces that set off that motion, the phonons' mean energy is 95 meV, and so the Huang–Rhys factor is 9.8. That makes the band 0.70 eV wide at half its height in the cold, and 0.72 eV at 300 K. The two states' parabolas cross 1.6 eV up, which is the classical barrier to capture without light. Any error in HSE06's gap passes into these energies. Stiff modes rule the phonons' mean energy, and far softer ones the atoms' motion, so that Huang–Rhys factor can't be trusted. The hole is taken from its band's edge, though by this method it first traps itself in this crystal, by 0.59 eV, which would lower the zero-phonon line by as much. In our tests in GaN, this method's emission peaks were 0.15 to 0.9 eV too low.", "Where La has a partly filled d or f shell, its levels are less sure, since r²SCAN misplaces such a shell. At a charge of −1 the extra electrons spread widely from each of the search's usual starting structures that settled in PBEsol, whose conduction band lies too low. So four distorted starting structures were relaxed again at a k-point where that band lies 0.14 eV higher. None gave a settled structure with those electrons localised in the gap. A DX centre isn't ruled out.", "By this method an electron also traps itself in the perfect crystal, by 0.65 eV, so no more than the rest of its depth binds it to the defect.", "O₂ is taken as no richer than at 1000 K and 1 bar, and all else is at 0 K. With the Fermi level less than 2.82 eV above the valence-band top its energy is below zero, so it would form until it had pushed the Fermi level back."]}, "run_times": {"this_property": ["Our DFT code, r²SCAN single point, 4 runs: from 4 s (10 atoms, 81 k-points) to 74 s (80 atoms, 1 k-point, charged cell) on 4 vCPUs (Intel Xeon), summing to 3.0 min.", "Our DFT code, HSE06 single point with band energies (10 atoms, 81 k-points, bands at 1 k-point): 4.9 min on 16 vCPUs (AMD EPYC).", "Our DFT code, r²SCAN single point with band energies (10 atoms, 196 k-points, bands at 4 k-points): 7 s on 4 vCPUs (AMD EPYC).", "Our DFT code, r²SCAN DFPT Γ-point phonons, permittivity and Born charges with their ground state (10 atoms, 162 k-points, further k-points of its own for the field's response): 4 s on one H100 GPU.", "pydefect, finite-size charge corrections, 17 runs: 2 to 4 s each on 4 vCPUs, summing to 38 s.", "Our DFT code, r²SCAN single point with band energies (10 atoms, 196 k-points, bands at 18 k-points): 24 s on 4 vCPUs (Intel Xeon).", "Its runs, timed or not, include those on the perfect crystal, and any on an element, but not those behind its hull of competing phases."]}}